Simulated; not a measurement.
{"film": "amorphous La₂O₃", "gas": "HF", "bond": "La–O", "reaction": "La–O + HF → La–F + H–O", "method": "Plane-wave PAW DFT in VASP 6.6.1, at Γ, in fixed periodic cells with one molecule and no spin. The learned potential PET-MAD, with D3(BJ), proposed paths from each bond's roomiest sides, chose the bonds that DFT repeats, and chose the optimiser's steps. r²SCAN+rVV10 converged every minimum and saddle on its own forces at 400 eV, and relaxed down both sides of each saddle. Vibrations, and the energies that an outcome or a doubt quotes, are also at those settings. The other energies are single points at those structures, at 600 eV and with harder PAW datasets for most non-metals, in r²SCAN+rVV10, r²SCAN, rev-vdW-DF2 and PBE0-D3(BJ), of which the last three may prefer other structures. The top and the products were also tried as a triplet and with opposed spins, in r²SCAN+rVV10.", "cells": "The film is modelled by 6 periodic cells, with no surface, which were chosen from 9 for a low energy and a wide gap. First the learned potential PET-MAD-S 1.6 quenched them from the melt at a median of about 400 K/ps, with springs to keep hot anions from pairing. r²SCAN, in an earlier build of our DFT code, then aged each by keeping whichever of over 100 local disturbances lowered it, and r²SCAN+rVV10 relaxed it to zero stress. This record uses 3 of them, with their atoms relaxed again in VASP.", "atoms_in_a_cell": {"La": 42, "O": 63}, "check_against_measurements": "These reactions missed our check against the literature, which is thin, and covers only H₂O and H₂ at Si–O, Ge–O, Si–Si and Si–N. With zero-point energies, r²SCAN+rVV10's lowest energies of reaction were 0.5 to 1.6 eV under four measured enthalpies, in silica, a sodium silicate and amorphous silicon, with one sign right. That mean error of 1.1 eV, or 530% of their size, misses both our first mark of 35% and the looser 0.3 eV that replaced it. Looking afterwards, we found each measured value between our lowest and typical ones, so these quickly made cells' most strained bonds are probably weaker than those that such measurements see. Only two of three measured orders were right, as H₂ came out harder to free from silicon than from its nitride. Two barriers met their mark of 25% on average, which says little: H₂'s release from silicon was 36% too high, and SiO₂'s typical barrier for H₂O matched a value that a model only extrapolates from the growth of cracks.", "known_errors": "In 14 such reactions of small molecules, all four functionals put the top too low against CCSD(T), by 0.16 to 0.23 eV on average (12 to 18%). So their agreement doesn't bound the error, and a rate may be 10³ to 10⁴ times too high at 25 °C, though tunnelling would raise the true one. Their energies of reaction were 0.03 to 0.05 eV off (4 to 8%). At 26 bonds in films, none of them a sulphide or selenide, our second DFT code agreed in r²SCAN+rVV10 to about 0.01 eV (1 to 2%). So did a 2×2×2 mesh, but for In₂O₃ and silicon's Si–Si, where it was 0.05 to 0.08 eV higher (3 to 13%). The search can miss the molecule's lowest pose near a bond, which leaves a barrier too low. The rest is by the learned potential. In a cell twice as wide, tops moved by 0.05 eV on average (3%) and products by 0.08 eV (13%), mostly down. The choice of random bonds leaves a typical value unsure by about 0.2 eV (11% of a top, and 27% of an energy of reaction), and a lowest value depends on these cells' few most strained bonds. The search is less sure in a film with a metal. In three of six such cases, twice the effort found a top or products 0.3 to 0.4 eV lower (about half the lowest values' mean size). It moved medians by up to 0.4 eV (45% of their mean size) for H₂O, and by up to 1.9 eV (160%) for HBr in Al₂O₃, so a large molecule's typical values in a dense film mean little.", "definitions": "The molecule H–Y splits across one of the film's bonds M–X, to give M–Y and X–H. Here M is La, X is O, and Y is the molecule's F. At a metal, Y usually ends among several cations, of which M is only one and needn't be the nearest, so a film's different bonds can give much the same products. Energies over the free gas include the strain of making room in a cell of fixed volume, which a surface would spare, and which can outweigh the bonds' own energies in a dense film or for a large molecule. The molecule reacts alone, inside the film. A second molecule, a surface, a charge or a radical can lower the barrier greatly. Other reactions, as where H goes to an atom that isn't bonded to M, weren't searched, and may be easier or end lower. These products too may lie lower once they have moved further apart. The top is the path's highest saddle, and the barrier counts from the lowest minimum found before it, which is usually the intact molecule near the bond or bound to M. Its way through the film to that minimum isn't included, and may be the slower step. The potential also proposed other forms of the molecule and of the products near the path's two ends, and the ways between those and the path weren't followed. The energy of reaction is that of the products' lowest form found. Where the film relaxed lower once the gas was taken away, energies count from that. Rates are for one bond, by harmonic transition-state theory, with no tunnelling or back reaction. Only the molecule, M, X and X's own H vibrate, none more softly than 60 cm⁻¹. A prefactor goes with the barrier as given, and so holds the zero-point term. The rate at 1 bar is the rate once there times the chance that a molecule is there, in equilibrium with an ideal gas, and free energies have each gas at 1 bar. The film needn't last at these temperatures.", "search": "The cells have 752 such bonds. The potential searched 24 at random, and 24 more whose tops or products were their cell's lowest in a quicker look at the rest. At the random ones it found the molecule falling apart once it was put there at 17, products that didn't last at 6 and no path at 1. Those counts aren't DFT's.", "summary_eV": {"the lowest top over the free gas": {"note": "Of the 5 bonds studied, the molecule falls apart with no barrier once it's put there at 4 and falls apart from a start with the bond already open at 1. The lowest start from which it falls apart lies about 1.1 eV under the free gas, in r²SCAN+rVV10."}, "the barrier at the bond with the lowest top": {"note": "Of the 5 bonds studied, the molecule falls apart with no barrier once it's put there at 4 and falls apart from a start with the bond already open at 1."}, "the lowest energy of reaction": {"r²SCAN+rVV10": -3.21, "r²SCAN": -3.02, "rev-vdW-DF2": -2.91, "PBE0-D3(BJ)": -3.13, "note": "M and X stay bonded."}, "a typical top over the free gas": {"note": "Of the 3 typical bonds studied, the molecule falls apart with no barrier once it's put there at 2 and falls apart from a start with the bond already open at 1."}, "a typical barrier": {"note": "None is given at a metal, where it would mostly measure dragging a bound molecule from another cation to a crowded bond."}, "a typical energy of reaction": {"r²SCAN+rVV10": -1.56, "r²SCAN": -1.37, "rev-vdW-DF2": -1.31, "PBE0-D3(BJ)": -1.4, "note": "It's over 3 bonds. M and X stay bonded at 2 of them."}}, "methods_agree_on": {"the sign of the lowest energy of reaction": true, "the sign of a typical energy of reaction": true, "the order of their energies of reaction": true}, "bonds": [{"cell": 1, "atoms_M_and_X": [18, 92], "chosen_for": "a low top", "outcome": "Once put beside the bond, the molecule falls apart with no barrier. It was let go from a structure that the potential had relaxed with the molecule held together, which is no minimum, and which r²SCAN+rVV10 at 400 eV puts about 1.1 eV under the free gas. M and X stay bonded in the products.", "over_the_free_gas_and_the_bare_film_eV": {"products": {"r²SCAN+rVV10": -2.62, "r²SCAN": -2.42, "rev-vdW-DF2": -2.33, "PBE0-D3(BJ)": -2.44}}, "r²SCAN+rVV10": {"zero-point_energies_to_add_eV": {"products": 0.08}, "bare_film": {"M's_neighbours_Å": "O 2.36, O 2.36, O 2.39, O 2.47, O 2.50, O 2.67", "X's_neighbours_Å": "La 2.30, La 2.36, La 2.39", "angles_at_X_from_M_degrees": [106, 106], "distances_Å": {"M–X": 2.36}, "Bader_charges": {"M": 2.07, "X": -1.36}, "gap_at_Γ_eV": {"r²SCAN+rVV10": 3.77, "PBE0-D3(BJ)": 5.65}}, "products": {"distances_Å": {"M–X": 2.7, "M–Y": 3.02, "Y–H": 1.96, "X–H": 0.98}, "Bader_charges": {"M": 2.07, "X": -1.39, "Y": -0.84, "H": 0.62}, "Y's_neighbours_Å": "La 2.57, La 2.59, La 2.63, La 3.02", "other_bonds_changed": {"made": {"La–O": 1, "La–F(Y)": 3}, "parted": {"La–O": 2, "La(M)–O": 1}}, "gap_at_Γ_eV": {"r²SCAN+rVV10": 3.72, "PBE0-D3(BJ)": 5.57}}, "atoms_about_M_in_the_products_Å": "La(M) 0.00 0.00 0.00; O 0.46 1.76 1.45; O 1.23 1.20 -1.62; O -1.69 -0.35 -1.61; O 1.21 -1.27 1.60; O(X) -2.06 -0.38 1.70; H(H) -2.66 0.31 1.36; F(Y) -2.31 1.92 0.30; La -1.11 -2.44 2.59; La -0.50 3.74 0.17; La -0.90 1.27 3.57; La -3.13 1.53 -2.12; O -1.60 3.42 -1.83; O -2.22 4.57 1.49; O -4.89 1.13 1.74; La -4.32 3.54 0.77", "rates": {"25 °C": {"free_energy_of_reaction_eV": -2.15}, "400 °C": {"free_energy_of_reaction_eV": -1.64}, "900 °C": {"free_energy_of_reaction_eV": -0.98}}}}, {"cell": 1, "atoms_M_and_X": [28, 92], "chosen_for": "a low top and low products", "outcome": "Once put beside the bond, the molecule falls apart with no barrier. It was let go from a structure that the potential had relaxed with the molecule held together, which is no minimum, and which r²SCAN+rVV10 at 400 eV puts about 1.1 eV under the free gas. M and X stay bonded in the products.", "over_the_free_gas_and_the_bare_film_eV": {"products": {"r²SCAN+rVV10": -3.21, "r²SCAN": -3.02, "rev-vdW-DF2": -2.91, "PBE0-D3(BJ)": -3.13}}, "r²SCAN+rVV10": {"zero-point_energies_to_add_eV": {"products": 0.1}, "bare_film": {"M's_neighbours_Å": "O 2.39, O 2.40, O 2.43, O 2.48, O 2.48, O 2.64", "X's_neighbours_Å": "La 2.30, La 2.36, La 2.39", "angles_at_X_from_M_degrees": [105, 106], "distances_Å": {"M–X": 2.39}, "Bader_charges": {"M": 2.1, "X": -1.36}, "gap_at_Γ_eV": {"r²SCAN+rVV10": 3.77, "PBE0-D3(BJ)": 5.65}}, "products": {"distances_Å": {"M–X": 2.64, "M–Y": 2.59, "Y–H": 2.58, "X–H": 0.99}, "Bader_charges": {"M": 2.14, "X": -1.41, "Y": -0.83, "H": 0.64}, "Y's_neighbours_Å": "La 2.48, La 2.56, La 2.59, La 2.61", "other_bonds_changed": {"made": {"La–F(Y)": 3}}, "gap_at_Γ_eV": {"r²SCAN+rVV10": 3.87, "PBE0-D3(BJ)": 5.74}}, "atoms_about_M_in_the_products_Å": "La(M) 0.00 0.00 0.00; O -0.26 1.91 1.26; O -2.03 -0.26 1.33; O 2.33 -0.16 0.82; O 0.08 -2.30 0.93; F(Y) -1.97 1.32 -1.03; O 1.44 0.63 -2.11; O(X) -1.12 -1.47 -1.88; H(H) -2.01 -1.06 -2.01; La -0.10 -3.62 -1.12; La 0.73 -1.01 -3.64; La -1.45 3.63 0.05; La -4.09 0.40 0.06; O -3.17 2.42 1.33; O -1.09 3.50 -2.32; O -3.85 -0.65 -2.01; La -3.12 2.21 -3.04; La -4.07 -3.09 -1.38", "rates": {"25 °C": {"free_energy_of_reaction_eV": -2.7}, "400 °C": {"free_energy_of_reaction_eV": -2.12}, "900 °C": {"free_energy_of_reaction_eV": -1.38}}}}, {"cell": 1, "atoms_M_and_X": [35, 98], "chosen_for": "being typical", "outcome": "Once put beside the bond, the molecule falls apart with no barrier. It was let go from a structure that the potential had relaxed with the molecule held together, which is no minimum, and which r²SCAN+rVV10 at 400 eV puts about 0.1 eV over the free gas. M and X stay bonded in the products.", "over_the_free_gas_and_the_bare_film_eV": {"products": {"r²SCAN+rVV10": -1.55, "r²SCAN": -1.36, "rev-vdW-DF2": -1.29, "PBE0-D3(BJ)": -1.41}}, "r²SCAN+rVV10": {"zero-point_energies_to_add_eV": {"products": 0.1}, "bare_film": {"M's_neighbours_Å": "O 2.32, O 2.34, O 2.39, O 2.43, O 2.46, O 2.58", "X's_neighbours_Å": "La 2.34, La 2.39, La 2.52, La 3.04", "angles_at_X_from_M_degrees": [91, 99, 159], "distances_Å": {"M–X": 2.39}, "Bader_charges": {"M": 2.07, "X": -1.39}, "gap_at_Γ_eV": {"r²SCAN+rVV10": 3.77, "PBE0-D3(BJ)": 5.65}}, "products": {"distances_Å": {"M–X": 2.54, "M–Y": 3.06, "Y–H": 1.74, "X–H": 0.98}, "Bader_charges": {"M": 2.1, "X": -1.39, "Y": -0.84, "H": 0.62}, "Y's_neighbours_Å": "La 2.53, La 2.59, La 2.77, La 3.06", "other_bonds_changed": {"made": {"La–F(Y)": 3, "La–O": 2}, "parted": {"La–O": 2}}, "gap_at_Γ_eV": {"r²SCAN+rVV10": 3.77, "PBE0-D3(BJ)": 5.66}}, "atoms_about_M_in_the_products_Å": "La(M) 0.00 0.00 0.00; O -1.95 -0.95 -0.62; O -0.62 1.47 -1.72; O 1.24 -1.05 1.77; O 2.23 0.47 -0.77; O(X) 0.34 2.18 1.25; H(H) -0.64 2.15 1.28; O -1.62 -0.19 2.40; F(Y) -2.23 2.03 0.57; La -3.06 0.80 -1.77; La 2.38 0.73 2.69; La -1.02 3.75 -0.85; La -1.04 1.56 4.00; La 1.38 4.25 2.17; La -3.37 3.88 1.96; O -3.06 4.57 -0.20", "rates": {"25 °C": {"free_energy_of_reaction_eV": -1.06}, "400 °C": {"free_energy_of_reaction_eV": -0.53}, "900 °C": {"free_energy_of_reaction_eV": 0.16}}}}, {"cell": 2, "atoms_M_and_X": [10, 71], "chosen_for": "being typical", "outcome": "Once put beside the bond, the molecule falls apart with no barrier. It was let go from a structure that the potential had relaxed with the molecule held together, which is no minimum, and which r²SCAN+rVV10 at 400 eV puts about 0.1 eV over the free gas. M and X stay bonded in the products.", "over_the_free_gas_and_the_bare_film_eV": {"products": {"r²SCAN+rVV10": -1.46, "r²SCAN": -1.26, "rev-vdW-DF2": -1.24, "PBE0-D3(BJ)": -1.25}}, "r²SCAN+rVV10": {"zero-point_energies_to_add_eV": {"products": 0.13}, "bare_film": {"M's_neighbours_Å": "O 2.36, O 2.44, O 2.48, O 2.52, O 2.52, O 2.54, O 3.01", "X's_neighbours_Å": "La 2.45, La 2.48, La 2.53, La 2.53", "angles_at_X_from_M_degrees": [93, 98, 103], "distances_Å": {"M–X": 2.48}, "Bader_charges": {"M": 2.07, "X": -1.4}, "gap_at_Γ_eV": {"r²SCAN+rVV10": 3.71, "PBE0-D3(BJ)": 5.51}}, "products": {"distances_Å": {"M–X": 2.89, "M–Y": 2.63, "Y–H": 1.49, "X–H": 0.99}, "Bader_charges": {"M": 2.1, "X": -1.37, "Y": -0.83, "H": 0.63}, "Y's_neighbours_Å": "La 2.46, La 2.52, La 2.63", "other_bonds_changed": {"made": {"La–O": 7, "La–F(Y)": 2}, "parted": {"La–O": 7, "La–O(X)": 1}}, "gap_at_Γ_eV": {"r²SCAN+rVV10": 3.91, "PBE0-D3(BJ)": 5.72}}, "atoms_about_M_in_the_products_Å": "La(M) 0.00 0.00 0.00; O -1.07 -1.82 -1.04; O -1.26 1.56 1.30; O -1.05 1.35 -1.71; O 1.91 -1.55 -0.42; O 1.87 1.66 -0.36; F(Y) 0.59 -1.40 2.14; H(H) -0.89 -1.44 2.04; O(X) -1.82 -1.45 1.71; O 2.15 0.82 2.55; La -3.22 0.52 1.93; La -1.65 -3.53 0.55; La 2.32 -3.04 1.51; La 0.78 0.05 4.20; O -0.56 -3.93 3.04; O -3.22 -0.51 4.03; O 2.65 -1.84 4.14; La -2.34 -2.67 3.94", "rates": {"25 °C": {"free_energy_of_reaction_eV": -0.9}, "400 °C": {"free_energy_of_reaction_eV": -0.28}, "900 °C": {"free_energy_of_reaction_eV": 0.51}}}}, {"cell": 2, "atoms_M_and_X": [12, 96], "chosen_for": "being typical", "outcome": "With the bond already open, the molecule falls apart. It was let go from a structure that the potential had relaxed with the molecule held together, which is no minimum, and which r²SCAN+rVV10 at 400 eV puts about 0.1 eV under the free gas. ", "over_the_free_gas_and_the_bare_film_eV": {"products": {"r²SCAN+rVV10": -1.68, "r²SCAN": -1.49, "rev-vdW-DF2": -1.4, "PBE0-D3(BJ)": -1.54}}, "r²SCAN+rVV10": {"zero-point_energies_to_add_eV": {"products": 0.11}, "bare_film": {"M's_neighbours_Å": "O 2.39, O 2.42, O 2.43, O 2.46, O 2.50, O 2.82, O 3.11", "X's_neighbours_Å": "La 2.40, La 2.46, La 2.46, La 2.56", "angles_at_X_from_M_degrees": [104, 106, 135], "distances_Å": {"M–X": 2.46}, "Bader_charges": {"M": 2.08, "X": -1.4}, "gap_at_Γ_eV": {"r²SCAN+rVV10": 3.71, "PBE0-D3(BJ)": 5.51}}, "products": {"distances_Å": {"M–X": 3.09, "M–Y": 2.62, "Y–H": 1.6, "X–H": 0.98}, "Bader_charges": {"M": 2.06, "X": -1.38, "Y": -0.83, "H": 0.61}, "Y's_neighbours_Å": "La 2.50, La 2.62, La 2.63, La 2.81", "other_bonds_changed": {"made": {"La–O": 2, "La(M)–O": 1, "La–F(Y)": 3}, "parted": {"La(M)–O": 2, "La–O": 2}}, "gap_at_Γ_eV": {"r²SCAN+rVV10": 3.86, "PBE0-D3(BJ)": 5.65}}, "atoms_about_M_in_the_products_Å": "La(M) 0.00 0.00 0.00; O 1.27 0.77 -1.75; O -1.29 1.00 1.66; O -0.81 -1.50 -1.78; O -1.81 1.20 -1.21; O 1.59 1.48 1.35; F(Y) -0.23 -2.53 0.64; H(H) 0.30 -1.82 1.97; O(X) 1.03 -1.46 2.51; O 2.30 -2.81 -0.55; O -3.08 -2.02 1.05; La 0.27 -3.55 -1.74; La 3.17 -0.17 2.45; La 2.04 -3.75 1.75; La -2.03 -4.04 1.49; O -1.80 -2.77 3.78; O -0.80 -5.10 -0.44; La 0.16 -1.95 4.83; O 0.07 -4.93 2.20", "rates": {"25 °C": {"free_energy_of_reaction_eV": -1.15}, "400 °C": {"free_energy_of_reaction_eV": -0.58}, "900 °C": {"free_energy_of_reaction_eV": 0.15}}}}], "run_times": ["r²SCAN+rVV10 relaxation of the film alone, in VASP, 3 runs (105 atoms): 700 to 2,039 s each on 16 vCPUs (AMD EPYC).", "a search for the reaction's paths with the learned potential PET-MAD and D3(BJ), 3 runs (107 atoms): 5,192 to 6,665 s each on 8 vCPUs (AMD EPYC).", "r²SCAN+rVV10 search for the saddle and its two sides, in VASP, with the learned potential PET-MAD choosing the steps, 5 runs (107 atoms): 1,519 to 3,689 s each on 16 vCPUs (AMD EPYC).", "r²SCAN+rVV10 relaxation of the products, in VASP, with the learned potential PET-MAD choosing the steps, 5 runs (107 atoms): 901 to 25,315 s each on 16 vCPUs (AMD EPYC, Intel Xeon).", "single points in r²SCAN+rVV10, then rev-vdW-DF2, then r²SCAN, then PBE0-D3(BJ), in VASP, 8 runs (2 to 107 atoms): 238 to 13,947 s each on 16 vCPUs (AMD EPYC, Intel Xeon).", "r²SCAN+rVV10 vibrations of the reacting atoms, by finite differences, in VASP, 10 runs (105 to 107 atoms): 2,237 to 7,696 s each on 16 vCPUs (AMD EPYC, Intel Xeon).", "r²SCAN+rVV10 single points with no spin, opposed spins and as a triplet, in VASP, 5 runs (107 atoms): 2,292 to 3,759 s each on 16 vCPUs (AMD EPYC, Intel Xeon).", "r²SCAN+rVV10 relaxation of the film once the gas is taken out, in VASP, with the learned potential PET-MAD choosing the steps, 5 runs (105 atoms): 1,887 to 15,168 s each on 16 vCPUs (AMD EPYC).", "r²SCAN+rVV10 relaxation and vibrations of the free gas, in VASP (2 atoms): 341 s on 16 vCPUs (Intel Xeon)."]}